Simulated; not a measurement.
{"formula": "YFeO3", "space_group": "Pnma", "property": "Raman spectrum", "method": {"name": "harmonic modes at Γ, from force constants by displacements in r²SCAN+U, and Raman tensors by perturbation theory in PBEsol, with Placzek's formula for a powder's areas at 532 nm and 300 K, off resonance", "program": "The DFT code, with our own scripts for the modes, their symmetries and their areas", "known_error": "In our tests on 11 magnets with a gap, ten of them with a U, half of 62 measured Raman lines were met within 1.2%, and nine in ten within 3.8%."}, "notes": ["Strongest means of largest area. Widths aren't calculated, and a narrow line may stand taller.", "At third order the DFT code takes a magnet only in a GGA without a U, whose gap is usually far too narrow, and the response may then be several times too large. So the lines' areas, the permittivity and any longitudinal frequency are unsettled, and nothing that rests on them counts as a value.", "Only a few kinds of bond are examined in naming a mode's motion, so it may also stretch others.", "Scattering by magnons is left out.", "The remaining notes are on the crystal's structure and ground state.", "In our tests on oxides, the gap in r²SCAN with a U missed measured ones by 0.5 eV on average, and was about as often too wide as too narrow.", "r²SCAN+U can choose the wrong magnetic order, or give one to a crystal that really has none."], "caution": "Some of these results are doubtful; see the notes after them.", "values": {"lines_allowed_by_symmetry": 24, "strongest_line_cm-1": null, "strongest_line_percent_of_area": null, "strongest_line_efficiency_1e-9_per_cm_per_sr": null, "total_efficiency_1e-9_per_cm_per_sr": null, "lines": [{"frequency_cm-1": 146, "symmetry": "B2g", "area_percent_of_strongest": null, "kinetic_energy_and_motion": "Y 95%"}, {"frequency_cm-1": 150, "symmetry": "Ag", "area_percent_of_strongest": null, "kinetic_energy_and_motion": "Y 95%"}, {"frequency_cm-1": 158, "symmetry": "B3g", "area_percent_of_strongest": null, "kinetic_energy_and_motion": "Y 89%"}, {"frequency_cm-1": 174, "symmetry": "B1g", "area_percent_of_strongest": null, "kinetic_energy_and_motion": "Y 66%, O 34%"}, {"frequency_cm-1": 175, "symmetry": "Ag", "area_percent_of_strongest": null, "kinetic_energy_and_motion": "Y 75%, O 25%"}, {"frequency_cm-1": 214, "symmetry": "B2g", "area_percent_of_strongest": null, "kinetic_energy_and_motion": "Y 95%"}, {"frequency_cm-1": 262, "symmetry": "B1g", "area_percent_of_strongest": null, "kinetic_energy_and_motion": "O 79%, Y 21%"}, {"frequency_cm-1": 273, "symmetry": "Ag", "area_percent_of_strongest": null, "kinetic_energy_and_motion": "O 74%, Y 26%"}, {"frequency_cm-1": 313, "symmetry": "B2g", "area_percent_of_strongest": null, "kinetic_energy_and_motion": "O 95%"}, {"frequency_cm-1": 323, "symmetry": "B3g", "area_percent_of_strongest": null, "kinetic_energy_and_motion": "O 89%"}, {"frequency_cm-1": 337, "symmetry": "Ag", "area_percent_of_strongest": null, "kinetic_energy_and_motion": "O 99%"}, {"frequency_cm-1": 358, "symmetry": "B2g", "area_percent_of_strongest": null, "kinetic_energy_and_motion": "O 97%"}, {"frequency_cm-1": 359, "symmetry": "B1g", "area_percent_of_strongest": null, "kinetic_energy_and_motion": "O 93%"}, {"frequency_cm-1": 417, "symmetry": "Ag", "area_percent_of_strongest": null, "kinetic_energy_and_motion": "O 100%; stretches Fe–O"}, {"frequency_cm-1": 423, "symmetry": "B3g", "area_percent_of_strongest": null, "kinetic_energy_and_motion": "O 100%; stretches Fe–O"}, {"frequency_cm-1": 425, "symmetry": "Ag", "area_percent_of_strongest": null, "kinetic_energy_and_motion": "O 96%"}, {"frequency_cm-1": 426, "symmetry": "B1g", "area_percent_of_strongest": null, "kinetic_energy_and_motion": "O 99%; stretches Fe–O"}, {"frequency_cm-1": 467, "symmetry": "B3g", "area_percent_of_strongest": null, "kinetic_energy_and_motion": "O 100%"}, {"frequency_cm-1": 490, "symmetry": "B2g", "area_percent_of_strongest": null, "kinetic_energy_and_motion": "O 98%"}, {"frequency_cm-1": 492, "symmetry": "Ag", "area_percent_of_strongest": null, "kinetic_energy_and_motion": "O 100%"}, {"frequency_cm-1": 540, "symmetry": "B2g", "area_percent_of_strongest": null, "kinetic_energy_and_motion": "O 100%"}, {"frequency_cm-1": 609, "symmetry": "B1g", "area_percent_of_strongest": null, "kinetic_energy_and_motion": "O 96%; stretches Fe–O"}, {"frequency_cm-1": 626, "symmetry": "B2g", "area_percent_of_strongest": null, "kinetic_energy_and_motion": "O 100%; stretches Fe–O"}, {"frequency_cm-1": 649, "symmetry": "B3g", "area_percent_of_strongest": null, "kinetic_energy_and_motion": "O 100%; stretches Fe–O"}], "optical_modes_by_where_symmetry_allows_them": {"Raman": "7Ag + 5B1g + 7B2g + 5B3g", "infrared": "9B1u + 7B2u + 9B3u", "neither Raman nor infrared": "8Au"}, "mean_electronic_permittivity_in_PBEsol": null}, "structure": {"cell": {"a": 5.602, "b": 7.628, "c": 5.286}, "sites": [["Y", "4c", 0.0687, 0.25, 0.4811], ["Fe", "4a", 0, 0, 0], ["O", "4c", 0.459, 0.25, 0.6128], ["O", "8d", 0.1958, 0.558, 0.6929]], "relaxed_in": "r²SCAN+U (U = 2.5 eV on Fe)", "starting_structure": "a measured one from the Crystallography Open Database"}, "ground_state": {"method": "r²SCAN+U", "program": "dft", "energy_above_hull_meV_per_atom": 0, "magnetic_order": "antiferromagnetic"}, "notes_on_the_results": {"notes": ["By the unsettled areas, the line of largest area, at 417 cm⁻¹ and of symmetry Ag, has an efficiency of 7877 × 10⁻⁹ per cm and steradian, and 21% of the area of all the lines. Together, they have 37969 × 10⁻⁹ per cm and steradian.", "In the vibration at 417 cm⁻¹, with the largest move of an atom taken as 0.1 Å, the first-order changes of length include −0.08 to +0.10 Å for Fe–O (2.01 to 2.03 Å long, and changing most at 2.01) and −0.01 to +0.02 Å for Y–O (2.23 to 2.49 Å long, and changing most at 2.23).", "For the three strongest lines by the unsettled areas, the sites with at least 15% of the kinetic energy are: O2 (94%) in the Ag line at 417 cm⁻¹; Y (95%) in the B2g line at 214 cm⁻¹; O1 (55%) and O2 (45%) in the Ag line at 492 cm⁻¹. An element's sites are numbered in the structure's order.", "With a least direct gap of only 0.54 eV in PBEsol, the Raman strengths are rough, and in our test a gap of 1.2 eV gave ZnO the wrong strongest line. They grow fast as a gap narrows, so any error in the gap shows in them, and a laser of 2.33 eV that is near the real gap, or above it, gives other strengths, by resonance.", "A separate calculation of its harmonic spectrum, by frozen waves, found no imaginary mode at its own wavevectors."]}, "run_times": {"this_property": ["r²SCAN+U finite-difference Γ-point phonons with their ground state (20 atoms, 72 k-points, spin-polarised): 9.0 min on 16 vCPUs (AMD EPYC).", "PBEsol single point (20 atoms, 36 k-points, spin-polarised): 11 s on 4 vCPUs (AMD EPYC).", "PBEsol single point (20 atoms, 180 k-points, spin-polarised): 12 s on 16 vCPUs (AMD EPYC).", "PBEsol DFPT Raman tensors and χ⁽²⁾ with their ground state (20 atoms, 60 k-points, 800-point k-mesh for the field's response in a reduced basis, spin-polarised): 2.0 h on 32 vCPUs (AMD EPYC).", "PBEsol single point with band energies, 2 runs (20 atoms, 180 k-points, spin-polarised): 14 s (bands at 29 k-points) and 26 s (bands at 165 k-points) on 16 vCPUs (AMD EPYC).", "Together these used 67 vCPU-hours."]}}